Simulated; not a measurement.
{"formula": "YMgIrPd", "space_group": "F-43m", "property": "relaxed structure and formation energy", "method": {"name": "r²SCAN", "program": "our DFT code", "known_error": "On alloys and other crystals with few anions or none in our tests, it missed measured formation enthalpies by 0.05 eV per atom and volumes by 1.5% on average. Its competing phases and elements may have used any of our builds. Put on one zero, their energies agreed within 0.13 meV per atom in nine of ten, but about one magnetic run in fifty ended in another state."}, "notes": ["A learned potential took the relaxation's first steps, and DFT finished it. No distortion of lower symmetry was looked for, except any that an order of spins or orbitals brings, so the crystal may be unstable against one.", "The values with spin–orbit coupling rest on a further run, with no atom moved. All the others leave it out. In our tests on six compounds, our DFT code and VASP differed by 0.01 eV per atom on average in the coupling's effect on the formation energy.", "The hull is built from a list of measured and predicted phases of these elements, in the same method. Most of those were relaxed by a learned potential and then loosely by DFT, which in a few left the potential's cell as it was.", "In our tests the cohesive energies of 22 transition metals missed by 0.4 eV per atom on average, and a compound carries its elements' errors in proportion.", "The states at the Fermi level are averaged over about 0.1 eV.", "Our list of phases has no other structure of this formula, so none was compared."], "structure": {"cell": {"a": 6.617}, "sites": [["Y", "4a", 0, 0, 0], ["Mg", "4b", 0.5, 0.5, 0.5], ["Ir", "4c", 0.25, 0.25, 0.25], ["Pd", "4d", 0.75, 0.75, 0.75]], "relaxed_in": "r²SCAN", "before_relaxation": {"source": "a calculated one from the Alexandria database", "space_group": "F-43m", "cell": {"a": 6.668}, "sites": [["Y", "4a", 0, 0, 0], ["Mg", "4b", 0.5, 0.5, 0.5], ["Ir", "4c", 0.25, 0.25, 0.25], ["Pd", "4d", 0.75, 0.75, 0.75]]}}, "values": {"formation_energy_eV_per_atom": -0.715, "energy_above_hull_meV_per_atom": 84, "cohesive_energy_eV_per_atom": 4.98, "band_gap_eV": 0.0, "states_at_fermi_level_per_eV_per_atom": 0.26, "unenhanced_sommerfeld_coefficient_mJ_per_K2_per_mol_of_atoms": 0.6, "density_g_per_cm3": 9.44, "volume_Å3_per_atom": 18.11, "magnetic_order": "none", "formation_energy_with_spin_orbit_eV_per_atom": -0.696, "band_gap_with_spin_orbit_eV": 0.0, "states_at_fermi_level_with_spin_orbit_per_eV_per_atom": 0.24, "dimensions_of_bonding": 3, "is_polar": false, "nearest_neighbours_Å": {"Mg–Ir": 2.87, "Y–Ir": 2.87, "Y–Pd": 2.87}, "neighbours": {"Y": "4 Ir at 2.87 Å, 4 Pd at 2.87 Å and 6 Mg at 3.31 Å", "Mg": "4 Ir at 2.87 Å, 4 Pd at 2.87 Å and 6 Y at 3.31 Å", "Ir": "4 Y at 2.87 Å, 4 Mg at 2.87 Å and 6 Pd at 3.31 Å", "Pd": "4 Y at 2.87 Å, 4 Mg at 2.87 Å and 6 Ir at 3.31 Å"}, "lowest_mixture_of_other_formulas": [{"formula": "MgPd", "space_group": "Pm-3m", "share_of_atoms": 0.429, "formation_energy_eV_per_atom": -0.717, "structure_is_from": "the Materials Project"}, {"formula": "Y4Ir3Pd", "space_group": "P4/mmm", "share_of_atoms": 0.286, "formation_energy_eV_per_atom": -0.892, "structure_is_from": "Alexandria"}, {"formula": "Y2MgIr2", "space_group": "Immm", "share_of_atoms": 0.179, "formation_energy_eV_per_atom": -0.801, "structure_is_from": "Alexandria"}, {"formula": "YIr2", "space_group": "Fd-3m", "share_of_atoms": 0.107, "formation_energy_eV_per_atom": -0.872, "structure_is_from": "the Materials Project"}], "energy_above_that_mixture_meV_per_atom": 84}, "notes_on_the_results": {"notes": ["The formation energy is relative to hcp Y (ferromagnetic in r²SCAN, unlike the real metal; the moments lower that metal by about 40 meV per Y atom), hcp Mg, fcc Ir and fcc Pd (ferromagnetic in r²SCAN, unlike the real metal; the moments lower that metal by about 10 meV per Pd atom).", "No lower state came from starting with parallel or opposed spins.", "Its electrons could fill whole bands, but these overlap the next by at least 0.96 eV."]}, "run_times": {"relaxation_and_ground_state": ["The learned potential PET-MAD, first guess at the structure, which DFT may not use (4 atoms): 14 s on 4 vCPUs (AMD EPYC).", "Our DFT code, r²SCAN single point, 8 runs: from 5 s (4 atoms, 432 k-points, light settings) to 23 s (8 atoms, 216 k-points, spin-polarised, light settings) on 4 vCPUs (Intel Xeon), summing to 86 s.", "Our DFT code, r²SCAN relaxation, 2 runs (4 atoms, 4 steps): 10 s (8×8×8 k-mesh) and 26 s (14×14×14 k-mesh) on 4 vCPUs (Intel Xeon).", "Our DFT code, r²SCAN single point with band energies (4 atoms, 9×9×9 k-mesh, bands at 108 k-points): 12 s on 4 vCPUs (Intel Xeon).", "Our DFT code, r²SCAN single point with density of states (4 atoms, 12×12×12 k-mesh): 12 s on 4 vCPUs (Intel Xeon).", "Our DFT code, r²SCAN+SOC single point with density of states (4 atoms, 12×12×12 k-mesh): 8 s on 16 vCPUs (AMD EPYC).", "Together these used 13 vCPU-minutes."]}}